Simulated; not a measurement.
{"material": "amorphous SiO₂/largely crystalline HfO₂ with an oxide layer of 75% Pb and 25% V", "family": "dipole layers between amorphous silica and largely crystalline hafnia", "design": {"dopant": "Pb", "codopant": "V", "share": 25}, "added_cations_1e14_per_cm2": {"Pb": 5.44, "V": 1.81}, "method": "Learned potentials made this structure. NEP89 quenched the two films, and PET-MAD relaxed them, and then, with every mass set to 25 u, melted the middle of the stack at 5000 K, held it at 3200 K for 4.5 ps, cooled it to 1400 K in 9 ps and then to 100 K, and relaxed it. r²SCAN at 500 eV (PAW, Γ point, dipole correction) then relaxed it for up to 12 steps, towards 0.12 eV/Å. Atoms tagged 0 stayed where the potentials put them, and those tagged 2 moved as one body. The undoped stacks' and crystalline oxides' values were calculated beforehand in the DFT code, with the same PAW files. A threshold shift is the vacuum step of a blank, which is the same stack with a layer of HfO₂, less this stack's.", "check_against_measurements": "This method missed its check: for six elements, differences between mean shifts were 0.32 V off, where 0.25 was allowed and predicting no change gives 0.44. That supports a large change's direction, and not its size. The other quantities are unchecked. No measured shift was compared for Pb. No measured shift was compared for V.", "limits": "There is no silicon channel, gate metal or fixed charge, and the layer was put at the interface by hand. The potentials have no explicit long-range electrostatics. PET-MAD's energies favour large dipoles more than r²SCAN's do, so it probably exaggerates differences between layers. The slab's free faces can set its gap. The melt's height is fixed by an assumed volume for each oxide, which the added thickness mostly repeats.", "note": "This is one small glass. Its step scatters from glass to glass by 0.6 to 1.2 V, depending on the layer, so only the mean of many is a prediction. A state's shares are as the DFT code divides it among the atoms, and another division would give other shares.", "zero_of_the_shifts": "The blank only adds HfO₂ to HfO₂, which should shift nothing, yet its vacuum step lies 0.26 ± 0.05 V from that of the stack with no layer, for an unknown cause. So the zero of these shifts is unsure by about that much, and those from the blank were mostly more negative than the measured ones.", "threshold_shift_of_all_cells_V": {"mean": -0.784, "standard_error": 0.07, "cells": 127, "mean_from_the_stack_with_no_layer": -0.523}, "r2SCAN": {"vacuum_step_hafnia_less_silica_eV": -1.757, "slab_gap_eV": 3.241, "highest_filled_state_shares": {"O": 0.7, "Si": 0.04, "Hf": 0.0, "Pb": 0.25, "V": 0.0}, "lowest_empty_state_shares": {"O": 0.29, "Si": 0.01, "Hf": 0.01, "Pb": 0.06, "V": 0.62}, "threshold_shift_V": -0.097, "largest_force_left_eV_per_angstrom": 0.32, "dopants": {"Pb": {"effective_coordination_number": 3.48, "oxygen_bond_angstrom": 2.34, "share_of_its_oxygens_on_Si": 0.22, "share_of_its_oxygens_on_Hf": 0.61}, "V": {"effective_coordination_number": 3.76, "oxygen_bond_angstrom": 1.695, "share_of_its_oxygens_on_Si": 0.38, "share_of_its_oxygens_on_Hf": 0.25}}, "Si_O_Si_bridges": 43, "oxygens_on_one_Si": 10, "O_O_bonds": 0}, "structure_from_the_learned_potentials": {"cell_angstrom": [10.5, 10.5, 30.0], "elements": "O O O O O O O O O O Si O O Si O Si O Si Si Si O O Si O Si Si O O O O O O O O O Si Si Si Si O O O O Si Si Si Si O O O O O O Si O Si Si Si O Si Si O O O Si O O O O O O O Hf O O Hf O O O Hf Hf O Hf O Hf Hf Hf Hf O Hf O O Hf O O O Hf Hf Hf O O O O O O O O O O O O Hf Hf O Hf Hf O O O Hf O O Hf O O O O O Hf O O O O O O Hf O O Hf O O O O Hf O O Pb O O O V Pb O O O O Pb O Pb Pb O V Pb", "tags": "0000001010011001100101110011100000010111111100110101001010111010101111111112112222111122112121221122222111122212112212111111212121221221221122221111111111111111111", "positions_angstrom": [[5.554, 1.892, 6.342], [6.562, 4.452, 5.834], [10.26, 9.547, 7.779], [0.335, 1.472, 8.898], [4.855, 10.169, 7.706], [3.696, 0.195, 5.366], [8.974, 2.197, 11.418], [0.95, 10.071, 5.452], [2.612, 1.187, 15.015], [6.982, 8.707, 7.807], [5.445, 3.518, 6.636], [8.028, 4.55, 20.281], [4.599, 0.892, 11.529], [2.313, 3.588, 6.27], [0.058, 5.784, 8.045], [3.473, 7.399, 9.738], [4.279, 3.503, 11.131], [0.138, 5.9, 6.43], [1.889, 1.726, 8.502], [6.016, 0.712, 17.628], [4.656, 7.613, 8.612], [2.121, 6.954, 8.999], [2.092, 0.942, 13.542], [8.138, 3.98, 9.783], [2.177, 0.62, 5.826], [10.296, 10.442, 9.108], [9.098, 4.737, 12.256], [1.096, 4.819, 10.331], [6.704, 1.459, 9.964], [8.821, 9.131, 5.749], [3.919, 3.954, 6.178], [5.776, 3.847, 8.226], [0.394, 7.495, 6.081], [2.238, 0.575, 7.434], [6.264, 9.827, 5.566], [5.933, 0.325, 10.881], [7.304, 8.705, 6.194], [3.545, 2.074, 11.196], [0.777, 6.098, 9.445], [3.332, 8.82, 10.558], [8.831, 0.063, 9.729], [6.062, 5.352, 10.27], [1.489, 7.997, 12.107], [3.857, 6.324, 12.563], [7.601, 5.665, 6.276], [6.919, 4.729, 9.03], [8.093, 1.019, 10.772], [2.493, 2.106, 12.444], [7.612, 5.646, 7.898], [2.62, 5.752, 13.446], [9.173, 5.46, 5.83], [9.589, 8.903, 12.213], [2.057, 3.175, 7.817], [10.387, 9.056, 6.237], [0.666, 9.66, 10.235], [5.102, 0.3, 6.222], [5.547, 4.438, 11.518], [5.566, 8.991, 8.572], [3.656, 6.298, 10.943], [0.214, 8.396, 11.169], [8.285, 3.704, 11.391], [7.103, 7.134, 5.739], [2.769, 10.124, 12.933], [1.957, 2.213, 5.403], [2.916, 8.778, 12.132], [1.336, 4.87, 5.92], [5.798, 9.44, 10.089], [3.065, 1.767, 18.871], [6.774, 3.516, 12.018], [10.296, 7.143, 10.263], [2.817, 1.694, 9.817], [7.222, 0.161, 11.892], [3.116, 2.132, 16.694], [9.643, 1.405, 18.811], [8.451, 6.999, 20.972], [1.301, 7.266, 23.102], [6.468, 5.423, 17.056], [1.396, 4.366, 20.868], [8.3, 5.901, 24.578], [10.051, 4.601, 24.207], [4.803, 2.017, 23.105], [4.803, 5.898, 24.574], [10.126, 5.535, 20.472], [8.233, 1.808, 20.943], [1.429, 3.015, 19.217], [8.511, 8.213, 19.177], [6.549, 9.85, 24.204], [6.554, 4.605, 24.205], [1.336, 6.894, 20.71], [6.439, 0.584, 20.534], [6.549, 8.378, 22.812], [0.97, 6.022, 15.898], [1.3, 2.016, 23.106], [3.586, 6.9, 18.766], [1.3, 8.706, 24.627], [8.299, 0.648, 24.581], [4.746, 8.427, 19.516], [9.837, 0.368, 20.491], [10.049, 9.852, 24.205], [3.052, 3.127, 22.82], [10.051, 3.128, 22.819], [8.298, 8.707, 24.624], [4.804, 3.458, 24.631], [6.54, 1.815, 18.78], [8.053, 9.788, 20.448], [2.962, 9.463, 19.332], [4.714, 7.024, 21.052], [4.797, 0.648, 24.577], [10.051, 8.377, 22.815], [3.051, 8.379, 22.815], [4.602, 0.74, 16.903], [8.3, 7.266, 23.1], [2.982, 5.653, 20.419], [8.386, 3.241, 17.047], [4.8, 7.266, 23.1], [3.052, 4.601, 24.207], [1.254, 1.45, 20.804], [1.302, 5.897, 24.575], [8.561, 10.187, 14.436], [6.557, 5.867, 20.544], [9.786, 6.609, 18.759], [0.274, 8.794, 14.792], [4.618, 5.208, 17.742], [10.337, 9.229, 19.517], [8.302, 3.458, 24.631], [4.882, 9.786, 20.976], [10.048, 5.849, 22.619], [10.127, 3.984, 19.118], [8.301, 2.015, 23.106], [4.815, 1.81, 21.019], [1.3, 3.455, 24.634], [3.043, 0.6, 22.62], [2.687, 4.507, 18.685], [3.051, 5.85, 22.62], [10.046, 0.599, 22.621], [3.227, 0.606, 20.474], [4.8, 8.706, 24.628], [6.548, 0.6, 22.62], [8.334, 2.976, 19.037], [4.683, 3.416, 16.868], [1.298, 0.647, 24.579], [6.552, 5.85, 22.617], [6.554, 3.128, 22.817], [3.049, 9.853, 24.205], [0.469, 0.77, 13.51], [5.156, 5.388, 12.791], [1.451, 8.099, 18.268], [5.053, 4.828, 19.76], [5.973, 9.922, 18.674], [2.502, 3.82, 15.444], [2.409, 5.464, 15.256], [0.746, 4.245, 12.377], [3.717, 6.133, 16.116], [6.55, 7.369, 19.198], [4.016, 7.889, 12.952], [7.201, 0.566, 16.559], [6.626, 3.696, 15.649], [1.179, 2.426, 17.291], [7.026, 9.076, 15.579], [9.766, 1.448, 16.451], [8.444, 8.31, 17.174], [10.012, 9.743, 13.744], [9.135, 6.102, 16.611]]}, "structure_after_r2SCAN": {"cell_angstrom": [10.5, 10.5, 30.0], "elements": "O O O O O O O O O O Si O O Si O Si O Si Si Si O O Si O Si Si O O O O O O O O O Si Si Si Si O O O O Si Si Si Si O O O O O O Si O Si Si Si O Si Si O O O Si O O O O O O O Hf O O Hf O O O Hf Hf O Hf O Hf Hf Hf Hf O Hf O O Hf O O O Hf Hf Hf O O O O O O O O O O O O Hf Hf O Hf Hf O O O Hf O O Hf O O O O O Hf O O O O O O Hf O O Hf O O O O Hf O O Pb O O O V Pb O O O O Pb O Pb Pb O V Pb", "tags": "0000001010011001100101110011100000010111111100110101001010111010101111111112112222111122112121221122222111122212112212111111212121221221221122221111111111111111111", "positions_angstrom": [[5.554, 1.892, 6.342], [6.562, 4.452, 5.834], [10.26, 9.547, 7.779], [0.335, 1.472, 8.898], [4.855, 10.169, 7.706], [3.696, 0.195, 5.366], [8.971, 2.202, 11.425], [0.95, 10.071, 5.452], [2.468, 1.288, 15.137], [6.982, 8.707, 7.807], [5.445, 3.518, 6.636], [7.96, 5.189, 20.107], [4.602, 0.853, 11.511], [2.313, 3.588, 6.27], [0.058, 5.784, 8.045], [3.453, 7.448, 9.715], [4.262, 3.449, 11.155], [0.138, 5.9, 6.43], [1.889, 1.726, 8.502], [6.097, 1.323, 17.483], [4.656, 7.613, 8.612], [2.099, 7.035, 8.966], [2.166, 0.854, 13.644], [8.129, 3.964, 9.778], [2.177, 0.62, 5.826], [10.296, 10.442, 9.108], [9.127, 4.75, 12.212], [1.159, 4.818, 10.262], [6.71, 1.46, 9.961], [8.821, 9.131, 5.749], [3.919, 3.954, 6.178], [5.776, 3.847, 8.226], [0.394, 7.495, 6.081], [2.238, 0.575, 7.434], [6.264, 9.827, 5.566], [5.946, 0.319, 10.869], [7.304, 8.705, 6.194], [3.529, 2.018, 11.214], [0.802, 6.12, 9.43], [3.316, 8.834, 10.606], [8.831, 0.068, 9.729], [6.056, 5.324, 10.282], [1.467, 8.222, 12.251], [3.808, 6.295, 12.451], [7.601, 5.665, 6.276], [6.919, 4.729, 9.03], [8.097, 1.021, 10.773], [2.498, 1.981, 12.478], [7.612, 5.646, 7.898], [2.452, 5.804, 13.186], [9.173, 5.46, 5.83], [9.506, 8.852, 12.211], [2.057, 3.175, 7.817], [10.387, 9.056, 6.237], [0.654, 9.674, 10.25], [5.102, 0.3, 6.222], [5.529, 4.393, 11.512], [5.566, 8.991, 8.572], [3.664, 6.291, 10.843], [0.219, 8.436, 11.214], [8.284, 3.711, 11.388], [7.103, 7.134, 5.739], [3.054, 10.09, 13.168], [1.957, 2.213, 5.403], [2.977, 8.822, 12.208], [1.336, 4.87, 5.92], [5.806, 9.431, 10.087], [3.01, 2.342, 18.712], [6.782, 3.525, 12.037], [10.378, 7.134, 10.345], [2.796, 1.675, 9.831], [7.222, 0.165, 11.89], [3.11, 2.57, 16.572], [9.635, 2.068, 18.641], [8.389, 7.614, 20.836], [1.237, 7.878, 22.959], [6.218, 6.185, 16.726], [1.33, 4.984, 20.74], [8.236, 6.512, 24.435], [9.987, 5.213, 24.064], [4.739, 2.629, 22.962], [4.739, 6.509, 24.431], [10.071, 6.162, 20.319], [8.177, 2.441, 20.802], [1.362, 3.629, 19.058], [8.47, 8.831, 19.062], [6.485, 10.461, 24.061], [6.489, 5.216, 24.062], [1.284, 7.527, 20.564], [6.385, 1.212, 20.391], [6.485, 8.989, 22.669], [0.612, 5.66, 15.41], [1.236, 2.627, 22.963], [3.518, 7.54, 18.595], [1.235, 9.318, 24.484], [8.235, 1.26, 24.438], [4.694, 9.047, 19.38], [9.781, 1.022, 20.325], [9.985, 10.463, 24.062], [2.988, 3.738, 22.678], [9.987, 3.739, 22.676], [8.234, 9.318, 24.481], [4.74, 4.069, 24.488], [6.53, 2.434, 18.641], [8.005, 10.428, 20.298], [2.905, 10.084, 19.196], [4.639, 7.644, 20.908], [4.733, 1.26, 24.434], [9.987, 8.988, 22.672], [2.987, 8.99, 22.672], [4.743, 1.355, 16.65], [8.236, 7.877, 22.957], [2.906, 6.27, 20.277], [8.242, 3.959, 16.928], [4.736, 7.877, 22.957], [2.988, 5.213, 24.064], [1.202, 2.08, 20.671], [1.237, 6.508, 24.432], [8.589, 10.339, 14.354], [6.477, 6.485, 20.392], [9.769, 7.253, 18.616], [-0.122, 8.492, 14.909], [4.456, 5.837, 17.55], [10.297, 9.878, 19.381], [8.238, 4.07, 24.488], [4.83, 10.402, 20.838], [9.984, 6.46, 22.476], [10.082, 4.62, 18.97], [8.237, 2.626, 22.964], [4.753, 2.429, 20.866], [1.236, 4.067, 24.492], [2.979, 1.211, 22.477], [2.599, 5.133, 18.577], [2.987, 6.462, 22.478], [9.982, 1.211, 22.479], [3.166, 1.216, 20.342], [4.736, 9.317, 24.485], [6.484, 1.211, 22.478], [8.299, 3.617, 18.889], [4.583, 3.994, 16.811], [1.234, 1.258, 24.436], [6.488, 6.461, 22.474], [6.489, 3.74, 22.675], [2.985, 10.464, 24.062], [0.594, 0.438, 13.523], [5.071, 5.339, 12.768], [1.388, 8.752, 18.127], [4.989, 5.478, 19.563], [5.917, 10.559, 18.545], [2.683, 3.938, 15.062], [2.2, 5.537, 14.98], [0.752, 4.137, 12.253], [3.234, 6.457, 15.969], [6.494, 8.001, 19.079], [4.047, 7.817, 12.919], [7.342, 1.12, 16.493], [6.451, 4.353, 15.485], [1.17, 3.058, 17.12], [6.857, 9.631, 15.557], [9.705, 2.269, 16.208], [8.303, 8.919, 17.092], [9.94, 9.597, 13.786], [9.094, 6.78, 16.378]]}, "run_times": ["melt and quench of 2 cells with the learned potential PET-MAD, 64 runs (163 atoms): 3,244 to 5,828 s each on 4 vCPUs (AMD EPYC, Intel Xeon).", "r²SCAN relaxation, 127 runs (163 atoms): 108 to 819 s each on 16 vCPUs (AMD EPYC, Intel Xeon).", "HSE06 single point, 4 runs (163 atoms): 756 to 891 s each on 16 vCPUs (AMD EPYC)."]}